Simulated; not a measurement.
{"formula": "MgZn7O8", "space_group": "Cm", "property": "point defect", "of": {"defect": "Co on Mg's site"}, "method": {"name": "r²SCAN supercell at one k-point, searched from several starting structures in PBEsol, relaxed in VASP, given its energies by single points in our DFT code, corrected for its size, and set against HSE06's band edges", "program": "VASP 6.6.1 for the supercells' structures, with our DFT code for their energies, our DFT code for the band edges and the permittivity, and pydefect 0.10.1 for the correction", "known_error": "Twenty-nine levels of Ti to Cu, nearly all in tetrahedral semiconductors, were 0.2 eV from measured ones on average, but both in gaps of over 3.5 eV were 0.8 too high; formation energies were 0.5 eV off for Schottky and Frenkel pairs, nearly all in halides, and a like calculation of neutral oxygen vacancies was 0.8 eV off. All those tests but the oxygen vacancies' had VASP's energies for the supercells, and not our DFT code's. The cells weren't relaxed again in our DFT code, which would usually change the energies only slightly. A capture's relaxation and emission peak are more sensitive to that."}, "notes": ["Charges from +3 to −1 were calculated, in a supercell of 64 atoms whose images lie 10.0 Å apart. There, at one mean-value k-point, away from Γ, VASP relaxed 24 defect structures with PBEsol, and then, with r²SCAN, the best at each charge that the defect held. A relaxation stops, often at its first step in the second functional, once it is predicted to gain under 4 meV more in the first or 8 meV in the second, and that gain is counted. One that runs out of steps may have up to 50 meV left. The size correction (after Kumagai and Oba) uses a static permittivity of 8.2 to 9.1 by axis.", "Where Co has a partly filled d or f shell, its levels are less sure, since r²SCAN misplaces such a shell.", "The remaining notes are on the crystal's structure and ground state.", "The gap of an oxide of Zn, Cd, In or tetravalent Sn in r²SCAN is often half the real one."], "caution": "Some of these results are doubtful; see the notes after them.", "structure": {"cell": {"a": 10.398, "b": 6.478, "c": 7.649, "beta": 132.82}, "sites": [["Mg", "2a", 0, 0, 0], ["Zn", "2a", 0.0854, 0, 0.6678], ["Zn", "2a", 0.5023, 0, 0.0019], ["Zn", "2a", 0.5832, 0, 0.6656], ["Zn", "4b", 0.2499, 0.2514, 0.4994], ["Zn", "4b", 0.3349, 0.2482, 0.167], ["O", "2a", 0.1894, 0, 0.9999], ["O", "2a", 0.2754, 0, 0.6672], ["O", "2a", 0.6926, 0, 0.0006], ["O", "2a", 0.775, 0, 0.6682], ["O", "4b", 0.0245, 0.2493, 0.166], ["O", "4b", 0.441, 0.2505, 0.5001]], "relaxed_in": "r²SCAN", "starting_structure": "an ordered model of a disordered alloy, made by putting other elements into a structure from the Materials Project or the Crystallography Open Database and relaxing it with the learned potential PET-OMat"}, "values": {"host_band_gap_eV": 2.82, "stable_charges": [2, 1, 0], "transition_levels": [{"charges": "+2/+1", "above_valence_band_eV": 0.38, "below_conduction_band_eV": 2.44}, {"charges": "+1/0", "above_valence_band_eV": 1.59, "below_conduction_band_eV": 1.23}], "formation_energy_with_fermi_level_at_valence_band_top_eV": {"+2": -1.85, "+1": -1.47, "0": 0.12}, "formation_energy_with_fermi_level_in_mid_gap_eV": -0.06, "growth_for_these_energies": {"favours_the_defect": "most", "chemical_potentials_from_elements_at_0_K_eV": {"Co": 0.0, "Mg": -3.54}, "in_equilibrium_with": ["the phases into which the crystal would decompose, in its place", "elemental Co", "solid ZnO from the Materials Project", "solid ZnCo₂O₄ from the Materials Project"]}, "unpaired_electrons": {"+2": 5, "+1": 4, "0": 3}, "capture_of_a_carrier": {"charge_before": 0, "captures": "hole", "zero_phonon_line_eV": 1.59, "relaxation_energy_eV": null, "mean_phonon_energy_meV": null, "huang_rhys_factor": null, "classical_barrier_to_nonradiative_capture_eV": null, "emission_peak_if_radiative_eV": null, "emission_width_at_300_K_eV": null}}, "ground_state": {"method": "r²SCAN", "program": "our DFT code", "energy_above_hull_meV_per_atom": 12, "magnetic_order": "none"}, "notes_on_the_results": {"notes": ["Aligned by the mean electrostatic potential, HSE06's valence-band top lies 0.92 eV below r²SCAN's, and its conduction-band bottom 0.36 eV above r²SCAN's, whose gap is 1.54 eV with the supercell's settings. Unless it is said below, a deep level stays put while those edges move, so its depth changes by that edge's shift.", "The formation energies and levels are from single points in our DFT code with r²SCAN, at the same k-point, on the structures that VASP relaxed: the perfect cell's and the defect's at charges of +3, +2, +1, 0 and −1. The elements' energies are our DFT code's too, as the chemical potentials are. The structures, the spins, the orbitals that decide which states count and the relaxation that follows a capture are VASP's. So are r²SCAN's own gap and band edges above.", "At a charge of +1, with four unpaired electrons and 77% of the atoms' spin on one Co, it has 4 O at 1.89 Å, where Mg had 4 O at 1.96 Å. At a charge of 0, with three unpaired electrons and 90% of the atoms' spin on one Co, it has 4 O at 1.98 Å, where Mg had 4 O at 1.96 Å. At a charge of +2, with five unpaired electrons and 65% of the atoms' spin on one Co, it has 4 O at 1.84 Å, where Mg had 4 O at 1.96 Å.", "These energies put the crystal 12 meV per atom above its competing phases of other formulas, which is within the functional's error, so it is taken as level with them, which narrows the chemical potentials' range or fixes them.", "At a charge of 0 the defect can capture a hole from the valence-band top, which frees 1.59 eV. The energy that the atoms then give to phonons is uncertain, since before they move the captured carrier may lie partly in a band, so it isn't given, and nor is what follows from it. Any error in HSE06's gap passes into these energies. Transitions within Co's own d or f shells weren't calculated.", "With the Fermi level at the valence-band top, the formation energy is −0.66 eV at a charge of +3 and 6.21 eV at −1. By these runs those charges are never stable, and in a larger cell the defect may not keep them.", "O₂ is taken as no richer than at 1000 K and 1 bar, and all else is at 0 K. With the Fermi level less than 1.47 eV above the valence-band top its energy is below zero, so it would form until it had pushed the Fermi level back.", "The level (+2/+1) lies inside r²SCAN's own valence band, and would leave the gap if it moved with that edge to HSE06's. Only the nearest neighbours are listed, so longer bonds may be left out. HSE06 often makes so wide a gap too narrow, by a few tenths of an eV or, in the widest, by over 2 eV, so levels may lie further from one edge or both than is given, and one just inside the true gap may be missed. The edges' error also passes into the formation energies of charged states, and of those with a shallow or localised carrier."]}, "run_times": {"this_property": ["Our DFT code, r²SCAN single point, 7 runs: from 9 s (16 atoms, 45 k-points) to 72 s (64 atoms, 1 k-point, spin-polarised, charged cell) on 4 vCPUs, summing to 4.5 min.", "Our DFT code, HSE06 single point (16 atoms, 45 k-points): 49 s on 16 vCPUs (Intel Xeon 6975P-C).", "Our DFT code, r²SCAN single point with band energies (16 atoms, 100 k-points, bands at 4 k-points): 26 s on 4 vCPUs (Intel Xeon 6975P-C).", "Our DFT code, r²SCAN DFPT Γ-point phonons, permittivity and Born charges with their ground state (16 atoms, 96 k-points, 336-point k-mesh for the density and further k-points of its own for the field's response): 19 min on 4 vCPUs (Intel Xeon Platinum 8488C).", "pydefect, finite-size charge corrections, 25 runs: 2 to 4 s each on 4 vCPUs, summing to 64 s.", "Its runs, timed or not, include those on the perfect crystal, and any on an element, but not those behind its hull of competing phases."]}}